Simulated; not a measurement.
{"formula": "Sr2Au4Zn3Ga", "space_group": "P-4m2", "property": "Bader charges", "method": {"name": "r²SCAN, with Bader's analysis of the density", "program": "our DFT code", "known_error": "In our tests on over 100 crystals, our DFT code's and VASP's mean charges of an element differed by 0.01 e in the median, and by about 0.3 e at most, in perchlorates, where our DFT code's match a calculation with all the electrons."}, "notes": ["Sites are numbered by element in the order of the structure's list, and are given only where an element's atoms differ by 0.05 e or more.", "A Bader charge is not an oxidation state: in a salt it's usually smaller, and in an alloy it also counts how the atoms share the space.", "Our own script averages the atoms' charges, and gives any maximum of the density on a bond between two like atoms of a non-metal or metalloid to those atoms.", "Electrons between the atoms, as in an electride, count as an atom's unless the density has a maximum there.", "The values leave out spin–orbit coupling."], "values": {"mean_charges_e": {"Sr": 1.46, "Au": -1.03, "Zn": 0.3, "Ga": 0.29}, "charges_of_unlike_sites_e": {"Au1": -0.83, "Au2": -0.84, "Au3": -1.22}, "mean_basin_volumes_Å3": {"Sr": 19.1, "Au": 27.6, "Zn": 15.6, "Ga": 17.6}}, "structure": {"cell": {"a": 4.585, "c": 10.132}, "sites": [["Sr", "2g", 0, 0.5, 0.2462], ["Au", "1a", 0, 0, 0], ["Au", "1b", 0.5, 0.5, 0], ["Au", "2g", 0, 0.5, 0.6248], ["Zn", "1c", 0.5, 0.5, 0.5], ["Zn", "2g", 0, 0.5, 0.877], ["Ga", "1d", 0, 0, 0.5]], "relaxed_in": "r²SCAN", "starting_structure": "a calculated one from the Alexandria database"}, "ground_state": {"method": "r²SCAN", "program": "our DFT code", "energy_above_hull_meV_per_atom": 4, "magnetic_order": "none"}, "run_times": {"this_property": ["Our DFT code, r²SCAN single point with Bader charges (10 atoms, 432 k-points): 42 s on 4 vCPUs (AMD EPYC)."]}}